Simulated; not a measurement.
{"formula": "Nb2NiB3", "space_group": "Fmmm", "property": "plasma frequency and Fermi velocity", "method": {"name": "r²SCAN", "program": "The DFT code and BoltzTraP2 26.3.1", "known_error": "In our tests on 28 metals, its plasma frequencies missed the measured ones by 13% in the median and were mostly too high, most of all in the magnets Fe and FeSn, at 1.7 and 2.6 times the measured."}, "notes": ["BoltzTraP2 interpolated the bands from 1875 irreducible k-points. The sums over the Fermi surface are at 300 K, without spin–orbit coupling. The plasma frequency is Drude's, unscreened. All electrons are taken to have one mean free path λ, which isn't calculated. Correlations that make electrons heavier are left out."], "values": {"plasma_frequency_eV": 3.06, "rms_fermi_velocity_1e5_m_per_s": 4.58, "resistivity_times_mean_free_path_1e-16_ohm_m2": 25.1, "lowest_plasma_frequency_eV": 2.8, "highest_plasma_frequency_eV": 3.39, "resistivity_times_mean_free_path_along_best_axis_1e-16_ohm_m2": 21.2, "resistivity_times_mean_free_path_along_worst_axis_1e-16_ohm_m2": 28.4}, "structure": {"cell": {"a": 6.556, "b": 6.677, "c": 11.324}, "sites": [["Nb", "8f", 0.25, 0.25, 0.25], ["Nb", "8h", 0, 0.2417, 0], ["Ni", "8i", 0, 0, 0.3325], ["B", "8i", 0, 0, 0.1577], ["B", "16n", 0.2366, 0, 0.0792]], "relaxed_in": "r²SCAN", "starting_structure": "a calculated one from the Alexandria database"}, "ground_state": {"method": "r²SCAN", "program": "dft", "energy_above_hull_meV_per_atom": 59, "magnetic_order": "none"}, "notes_on_the_results": {"notes": ["The plasma frequency is 3.39 eV along b, 2.96 along c and 2.80 along a, with a root mean square of 3.06. On their own k-mesh, these sums have 0.18 states per eV and atom at the Fermi level.", "The resistivity times λ is 21.2 × 10⁻¹⁶ Ω m² along b, 26.9 along c and 28.4 along a, with a harmonic mean of 25.1."]}, "run_times": {"this_property": ["r²SCAN single point with band energies, 8 runs (12 atoms, 360 k-points): from 8 s (bands at 110 k-points) to 19 s (bands at 937 k-points) on 16 vCPUs, summing to 1.7 min.", "BoltzTraP2, band interpolation and Boltzmann transport, 4 runs (12 atoms, 4 bands): from 3 s (110 irreducible k-points) to 17 s (1,875 irreducible k-points) on 4 vCPUs (Intel Xeon), summing to 28 s.", "Together these used 29 vCPU-minutes."]}}